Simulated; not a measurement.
{"formula": "Sc4Co3Sb4", "space_group": "Pm", "property": "electric field gradients and quadrupole couplings", "method": {"name": "r²SCAN", "program": "dft", "known_error": "In our tests on 74 crystals, none a known magnet or with a U, 83 quadrupole couplings lay typically 10% from the measured ones, but small ones can be far off, and in four salts with nearly degenerate d orbitals Fe's Mössbauer splittings were mostly 1.6 to 3 times too large."}, "notes": ["The gradients are for atoms at rest. Vzz is the tensor's principal value of largest size. A coupling is the size of eQVzz/h, for the isotope's tabulated quadrupole moment Q (Stone, IAEA, INDC(NDS)-0833, 2021). A site's number counts its element's sites in the structure's order.", "Spin–orbit coupling is left out, which can move the gradients at and beside Sb. In our tests it moved some heavy elements' by next to nothing, and Bi's in Bi₂Se₃ by over half.", "The gradients are those of the magnetic state, whose order, uneven filling of the orbitals or slight distortion can give a site a gradient or an asymmetry that the structure's symmetry forbids. Where it makes a site's atoms differ, the largest is given. An NQR line leaves out the hyperfine field of that order, which would split it.", "The remaining notes are on the crystal's structure and ground state.", "r²SCAN puts the magnetic metals Cr, Fe and Co too low in energy beside many of their compounds, so one that has been made can seem unstable, most of all where that element is among its competing phases.", "r²SCAN can give a metal moments that are too large, or that the real one lacks, and can choose the wrong order."], "caution": "Some of these results are doubtful; see the notes after them.", "values": {"sites": {"Sc1": {"Vzz_1e21_V_per_m2": -2.63, "asymmetry": 0.36, "isotope": "45Sc", "quadrupole_coupling_size_MHz": 14.0, "highest_NQR_line_MHz": 2.96}, "Sc2": {"Vzz_1e21_V_per_m2": -1.4, "asymmetry": 0.53, "isotope": "45Sc", "quadrupole_coupling_size_MHz": 7.47, "highest_NQR_line_MHz": 1.55}, "Sc3": {"Vzz_1e21_V_per_m2": 1.45, "asymmetry": 0.43, "isotope": "45Sc", "quadrupole_coupling_size_MHz": 7.71, "highest_NQR_line_MHz": 1.62}, "Sc4": {"Vzz_1e21_V_per_m2": 0.74, "asymmetry": 0.93, "isotope": "45Sc", "quadrupole_coupling_size_MHz": 3.93, "highest_NQR_line_MHz": 0.765}, "Co1": {"Vzz_1e21_V_per_m2": 2.91, "asymmetry": 0.19, "isotope": "59Co", "quadrupole_coupling_size_MHz": 29.6, "highest_NQR_line_MHz": 6.31}, "Co2": {"Vzz_1e21_V_per_m2": -4.78, "asymmetry": 0.43, "isotope": "59Co", "quadrupole_coupling_size_MHz": 48.6, "highest_NQR_line_MHz": 10.2}, "Co3": {"Vzz_1e21_V_per_m2": -3.96, "asymmetry": 0.96, "isotope": "59Co", "quadrupole_coupling_size_MHz": 40.2, "highest_NQR_line_MHz": 7.76}, "Sb1": {"Vzz_1e21_V_per_m2": 2.72, "asymmetry": 0.5, "Vzz_axis": "at 63° to its shortest bond (to Co)", "isotope": "121Sb", "quadrupole_coupling_size_MHz": 35.7, "highest_NQR_line_MHz": 10.2}, "Sb2": {"Vzz_1e21_V_per_m2": 6.78, "asymmetry": 0.41, "Vzz_axis": "at 46° to its shortest bond (to Co)", "isotope": "121Sb", "quadrupole_coupling_size_MHz": 89.0, "highest_NQR_line_MHz": 25.9}, "Sb3": {"Vzz_1e21_V_per_m2": -4.27, "asymmetry": 0.57, "Vzz_axis": "along b", "isotope": "121Sb", "quadrupole_coupling_size_MHz": 56.1, "highest_NQR_line_MHz": 15.9}, "Sb4": {"Vzz_1e21_V_per_m2": 3.1, "asymmetry": 0.08, "Vzz_axis": "towards a neighbouring Co", "isotope": "121Sb", "quadrupole_coupling_size_MHz": 40.7, "highest_NQR_line_MHz": 12.2}}}, "structure": {"cell": {"a": 6.907, "b": 4.286, "c": 7.28, "beta": 90.41}, "sites": [["Sc", "1a", 0, 0, 0], ["Sc", "1a", 0.4929, 0, 0.9455], ["Sc", "1b", 0.0035, 0.5, 0.4557], ["Sc", "1b", 0.5052, 0.5, 0.5018], ["Co", "1a", 0.1472, 0, 0.6572], ["Co", "1a", 0.6396, 0, 0.2951], ["Co", "1b", 0.3618, 0.5, 0.1545], ["Sb", "1a", 0.2661, 0, 0.3234], ["Sb", "1a", 0.7739, 0, 0.6363], ["Sb", "1b", 0.2364, 0.5, 0.818], ["Sb", "1b", 0.7405, 0.5, 0.1273]], "relaxed_in": "r²SCAN", "starting_structure": "a calculated one from the Alexandria database"}, "ground_state": {"method": "r²SCAN", "program": "dft", "energy_above_hull_meV_per_atom": 98, "magnetic_order": "ferromagnetic"}, "notes_on_the_results": {"notes": ["By Löwdin's projections, Sb2's p orbital along the axis of Vzz holds 1.30 electrons, and the two across it 1.36 each on average; Sb3's p orbital along the axis of Vzz holds 1.34 electrons, and the two across it 1.34 each on average; Sb4's p orbital along the axis of Vzz holds 1.32 electrons, and the two across it 1.35 each on average. These counts move charge from anions to cations, so they compare only between sites with like neighbours, and to about 0.03 electron. In our tests an imbalance of under 0.2 electron followed the gradient poorly.", "At Sc1, Sc2, Sc3, Sc4, Co1, Co2 and Co3, a coarser mesh of k-points may change the gradient by up to a quarter, or by 0.04 × 10²¹ V/m² where it is small.", "Where the asymmetry is near 1, Vzz's sign and axis say little."]}, "run_times": {"this_property": ["r²SCAN single point with electric field gradients, 2 runs (11 atoms, spin-polarised): 1.8 min (400 k-points) and 3.5 min (900 k-points) on 16 vCPUs (AMD EPYC).", "r²SCAN single point (11 atoms, 432 k-points, spin-polarised): 2.1 min on 16 vCPUs (Intel Xeon).", "Together these used 2.0 vCPU-hours."]}}